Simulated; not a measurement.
{"material": "Ti(0001) on MoN(10−11) (δ-MoN structure)", "family": "metal films on ceramics with which they would react", "design": {"metal": "Ti(0001)", "substrate": "MoN(10-11)"}, "interface": "Ti(0001) on MoN(10−11) (δ-MoN structure)", "metal_structure": "hcp", "model": "A clean film on a clean face, at 0 K. It is strained to a common cell with at least six of its atoms to a layer, and never to a smaller one or a multiple of that, even where the two lattices match, so it usually meets the face at many different sites. The work of adhesion is the work to part them, or twice the metal's surface energy if that is less. The contact angle follows from it by the Young–Dupré equation.", "method": "r²SCAN+rVV10 with PAW at 450 eV, in the DFT code. The learned potential PET-MAD searched for the face's reconstruction and the film's placing, and DFT relaxed the lowest that it found, with the ceramic's lower half held and the film's outer layers rigid. There is no dipole correction. Each material's crystal and surface energy, and an insulator's band edges, were calculated once beforehand, and aren't among this design's timed runs.", "check_against_measurements": {"summary": "This method failed its check. On 45 pairs that would react, changes in the work of adhesion were 1.3 J/m² from those of liquid drops, mostly read at second hand, where 0.45 was allowed and predicting none gives 0.94. Under half of the large changes had the right sign. The drops' works were divided by 0.78, for temperature. A real drop lies on the products of its reaction, while this film lies on the unreacted crystal. The angle was not scored, and the height and any barrier are unchecked.", "properties": {}}, "caution": "Some of these results are doubtful; see the notes after them.", "work_of_adhesion_J_per_m2": 4.81, "work_to_part_J_per_m2": 5.64, "work_to_part_before_sides_relax_J_per_m2": 7.2, "work_to_part_by_PET_MAD_J_per_m2": 4.84, "given_back_as_sides_relax_J_per_m2": {"film": 0.46, "ceramic": 1.09}, "contact_angle_degrees": 0, "metal_surface_energy_J_per_m2": 2.4, "ceramic_surface_energy_mean_of_both_faces_J_per_m2": 2.66, "first_layer_above_highest_ceramic_atom_angstrom": 1.42, "first_layer_to_nearest_ceramic_atom": {"Ti–N": {"least_angstrom": 2.09, "mean_angstrom": 2.18, "film_atoms": 12, "film_atoms_near_the_least": 12, "near_means_within_angstrom": 0.35}, "Ti–Mo": {"least_angstrom": 2.63, "mean_angstrom": 2.73, "film_atoms": 12, "film_atoms_near_the_least": 12, "near_means_within_angstrom": 0.35}}, "in_the_top_angstrom_of_a_cell_of_the_bare_face": "4 N and 4 Mo", "area_angstrom2": 85.9, "film_principal_strains": [-0.014, -0.0227], "angle_as_laid_between_film_shortest_in_plane_bond_and_face_shortest_repeat_degrees": 0.0, "k_mesh": [5, 2, 1], "crystals": ["MoN is indexed in P63mc, with a = 5.723 Å, c = 5.630 Å, as DFT relaxed it. It started from the Crystallography Open Database's entry 1532798, which PET-MAD relaxed first."], "structure_relaxed_by_PET_MAD": {"cell_angstrom": [[-2.04, 5.347, 0.0], [-14.016, -5.347, 0.0], [0.0, 0.0, 29.705]], "elements": ["N", "N", "N", "N", "Mo", "Mo", "Mo", "Mo", "Mo", "Mo", "Mo", "Mo", "N", "N", "N", "N", "N", "N", "N", "N", "Mo", "Mo", "Mo", "Mo", "Mo", "Mo", "Mo", "Mo", "N", "N", "N", "N", "N", "N", "N", "N", "Mo", "Mo", "Mo", "Mo", "Mo", "Mo", "Mo", "Mo", "N", "N", "N", "N", "N", "N", "N", "N", "Mo", "Mo", "Mo", "Mo", "Mo", "Mo", "Mo", "Mo", "N", "N", "N", "N", "N", "N", "N", "N", "Mo", "Mo", "Mo", "Mo", "Mo", "Mo", "Mo", "Mo", "N", "N", "N", "N", "N", "N", "N", "N", "Mo", "Mo", "Mo", "Mo", "Mo", "Mo", "Mo", "Mo", "N", "N", "N", "N", "Ti", "Ti", "Ti", "Ti", "Ti", "Ti", "Ti", "Ti", "Ti", "Ti", "Ti", "Ti", "Ti", "Ti", "Ti", "Ti", "Ti", "Ti", "Ti", "Ti", "Ti", "Ti", "Ti", "Ti", "Ti", "Ti", "Ti", "Ti", "Ti", "Ti", "Ti", "Ti", "Ti", "Ti", "Ti", "Ti", "Ti", "Ti", "Ti", "Ti", "Ti", "Ti", "Ti", "Ti", "Ti", "Ti", "Ti", "Ti"], "positions_angstrom": [[-5.031, 4.206, 5.5], [-11.019, -1.142, 5.5], [-4.025, 1.526, 5.52], [-12.053, 1.526, 5.52], [-1.941, 2.321, 5.948], [-9.969, 2.321, 5.948], [-4.831, -0.323, 5.96], [-12.859, -0.323, 5.96], [-5.856, 2.369, 5.959], [-11.844, -2.978, 5.959], [-2.977, 4.99, 5.964], [-8.965, -0.358, 5.964], [-6.966, 0.403, 6.04], [-14.994, 0.403, 6.04], [-5.957, -2.271, 6.036], [-13.986, -2.271, 6.036], [-1.997, 0.79, 7.403], [-10.025, 0.79, 7.403], [-3.0, 3.429, 7.4], [-8.989, -1.918, 7.4], [-5.073, 4.184, 7.582], [-11.061, -1.164, 7.582], [-7.022, -1.127, 7.509], [-15.05, -1.127, 7.509], [-8.029, 1.51, 7.502], [-14.017, -3.837, 7.502], [-4.049, 1.525, 7.6], [-10.037, -3.823, 7.6], [-6.006, 2.297, 8.037], [-11.995, -3.05, 8.037], [-4.983, -0.368, 8.037], [-13.012, -0.368, 8.037], [-8.805, 2.761, 9.15], [-14.794, -2.587, 9.15], [-7.881, 0.061, 9.165], [-13.87, -5.287, 9.165], [-5.819, 0.828, 9.644], [-13.848, 0.828, 9.644], [-2.784, 3.406, 9.602], [-8.772, -1.941, 9.602], [-1.848, 0.952, 9.602], [-9.876, 0.952, 9.602], [-4.758, -1.815, 9.653], [-12.786, -1.815, 9.653], [-2.736, -1.044, 9.768], [-10.764, -1.044, 9.768], [-3.882, 1.582, 9.885], [-9.87, -3.766, 9.885], [-5.909, -0.725, 11.182], [-13.938, -0.725, 11.183], [-6.905, 1.958, 11.176], [-12.893, -3.39, 11.177], [-8.952, 2.68, 11.309], [-14.939, -2.667, 11.308], [-4.929, 2.78, 11.305], [-10.917, -2.567, 11.306], [-3.874, -0.015, 11.306], [-11.902, -0.015, 11.308], [-7.972, 0.057, 11.29], [-13.959, -5.289, 11.289], [-1.925, 0.801, 11.804], [-9.953, 0.801, 11.805], [-2.915, 3.48, 11.79], [-8.903, -1.867, 11.79], [-4.673, 1.281, 12.91], [-10.661, -4.067, 12.912], [-5.742, 3.933, 12.966], [-11.73, -1.416, 12.968], [-3.765, 4.675, 13.417], [-9.753, -0.674, 13.423], [-6.677, 1.988, 13.33], [-12.666, -3.361, 13.332], [-5.698, -0.585, 13.334], [-13.728, -0.586, 13.334], [-2.741, 2.03, 13.415], [-8.729, -3.316, 13.421], [-8.705, 2.803, 13.47], [-14.694, -2.546, 13.472], [-7.73, 0.114, 13.473], [-13.719, -5.234, 13.475], [-3.794, 3.146, 15.122], [-9.785, -2.205, 15.115], [-2.772, 0.474, 15.108], [-10.801, 0.473, 15.094], [-4.865, 1.202, 15.121], [-12.899, 1.194, 15.123], [-0.765, 1.244, 14.92], [-8.789, 1.246, 14.92], [-1.78, 3.907, 14.924], [-7.764, -1.438, 14.925], [-5.903, 3.878, 15.119], [-11.902, -1.471, 15.12], [-5.809, -0.682, 15.683], [-13.842, -0.686, 15.697], [-6.827, 1.988, 15.681], [-12.816, -3.361, 15.692], [-3.818, 4.67, 16.741], [-4.822, 7.346, 16.759], [-6.555, 5.157, 17.478], [-8.157, 3.013, 16.949], [-7.57, 7.827, 17.473], [-9.188, 5.686, 16.95], [-10.809, 1.996, 16.744], [-12.545, -0.194, 17.487], [-11.846, 4.669, 16.723], [-13.557, 2.478, 17.476], [-15.189, 0.331, 16.962], [-16.202, 3.004, 16.961], [-3.06, 6.481, 19.188], [-4.075, 9.154, 19.182], [-5.803, 6.97, 19.56], [-7.176, 3.388, 19.55], [-4.776, 4.297, 19.552], [-8.205, 6.06, 19.546], [-10.01, 3.833, 19.137], [-11.676, 1.67, 19.545], [-8.991, 1.164, 19.142], [-12.693, 4.344, 19.537], [-15.292, 3.34, 19.564], [-14.279, 0.668, 19.563], [-3.608, 4.739, 21.892], [-4.628, 7.413, 21.892], [-6.454, 5.185, 21.892], [-8.28, 2.957, 21.892], [-7.474, 7.858, 21.892], [-9.3, 5.63, 21.892], [-11.126, 3.402, 21.892], [-12.952, 1.174, 21.892], [-12.146, 6.076, 21.892], [-13.972, 3.848, 21.892], [-15.798, 1.62, 21.892], [-16.818, 4.294, 21.892], [-3.339, 6.373, 24.205], [-4.359, 9.047, 24.205], [-6.185, 6.819, 24.205], [-8.012, 4.591, 24.205], [-5.165, 4.145, 24.205], [-9.032, 7.264, 24.205], [-10.858, 5.036, 24.205], [-12.684, 2.808, 24.205], [-9.838, 2.362, 24.205], [-13.704, 5.482, 24.205], [-15.53, 3.254, 24.205], [-14.51, 0.58, 24.205]]}, "structure_relaxed_by_DFT": {"cell_angstrom": [[-2.04, 5.347, 0.0], [-14.016, -5.347, 0.0], [0.0, 0.0, 29.705]], "elements": ["N", "N", "N", "N", "Mo", "Mo", "Mo", "Mo", "Mo", "Mo", "Mo", "Mo", "N", "N", "N", "N", "N", "N", "N", "N", "Mo", "Mo", "Mo", "Mo", "Mo", "Mo", "Mo", "Mo", "N", "N", "N", "N", "N", "N", "N", "N", "Mo", "Mo", "Mo", "Mo", "Mo", "Mo", "Mo", "Mo", "N", "N", "N", "N", "N", "N", "N", "N", "Mo", "Mo", "Mo", "Mo", "Mo", "Mo", "Mo", "Mo", "N", "N", "N", "N", "N", "N", "N", "N", "Mo", "Mo", "Mo", "Mo", "Mo", "Mo", "Mo", "Mo", "N", "N", "N", "N", "N", "N", "N", "N", "Mo", "Mo", "Mo", "Mo", "Mo", "Mo", "Mo", "Mo", "N", "N", "N", "N", "Ti", "Ti", "Ti", "Ti", "Ti", "Ti", "Ti", "Ti", "Ti", "Ti", "Ti", "Ti", "Ti", "Ti", "Ti", "Ti", "Ti", "Ti", "Ti", "Ti", "Ti", "Ti", "Ti", "Ti", "Ti", "Ti", "Ti", "Ti", "Ti", "Ti", "Ti", "Ti", "Ti", "Ti", "Ti", "Ti", "Ti", "Ti", "Ti", "Ti", "Ti", "Ti", "Ti", "Ti", "Ti", "Ti", "Ti", "Ti"], "positions_angstrom": [[-5.031, 4.206, 5.5], [-11.019, -1.142, 5.5], [-4.025, 1.526, 5.52], [-12.053, 1.526, 5.52], [-1.941, 2.321, 5.948], [-9.969, 2.321, 5.948], [-4.831, -0.323, 5.96], [-12.859, -0.323, 5.96], [-5.856, 2.369, 5.959], [-11.844, -2.978, 5.959], [-2.977, 4.99, 5.964], [-8.965, -0.358, 5.964], [-6.966, 0.403, 6.04], [-14.994, 0.403, 6.04], [-5.957, -2.271, 6.036], [-13.986, -2.271, 6.036], [-1.997, 0.79, 7.403], [-10.025, 0.79, 7.403], [-3.0, 3.429, 7.4], [-8.989, -1.918, 7.4], [-5.073, 4.184, 7.582], [-11.061, -1.164, 7.582], [-7.022, -1.127, 7.509], [-15.05, -1.127, 7.509], [-8.029, 1.51, 7.502], [-14.017, -3.837, 7.502], [-4.049, 1.525, 7.6], [-10.037, -3.823, 7.6], [-6.006, 2.297, 8.037], [-11.995, -3.05, 8.037], [-4.983, -0.368, 8.037], [-13.012, -0.368, 8.037], [-8.805, 2.761, 9.15], [-14.794, -2.587, 9.15], [-7.881, 0.061, 9.165], [-13.87, -5.287, 9.165], [-5.819, 0.828, 9.644], [-13.848, 0.828, 9.644], [-2.784, 3.406, 9.602], [-8.772, -1.941, 9.602], [-1.848, 0.952, 9.602], [-9.876, 0.952, 9.602], [-4.758, -1.815, 9.653], [-12.786, -1.815, 9.653], [-2.736, -1.044, 9.768], [-10.764, -1.044, 9.768], [-3.882, 1.582, 9.885], [-9.87, -3.766, 9.885], [-5.886, -0.722, 11.149], [-13.915, -0.723, 11.154], [-6.914, 1.959, 11.14], [-12.902, -3.389, 11.145], [-8.928, 2.728, 11.32], [-14.914, -2.62, 11.322], [-4.927, 2.8, 11.346], [-10.917, -2.55, 11.348], [-3.848, -0.027, 11.348], [-11.879, -0.027, 11.349], [-7.905, 0.04, 11.299], [-13.892, -5.306, 11.301], [-1.894, 0.817, 11.783], [-9.924, 0.816, 11.784], [-2.913, 3.474, 11.781], [-8.904, -1.874, 11.782], [-4.736, 1.255, 12.902], [-10.726, -4.094, 12.912], [-5.826, 3.901, 12.951], [-11.816, -1.447, 12.961], [-3.816, 4.67, 13.283], [-9.81, -0.68, 13.284], [-6.755, 1.948, 13.297], [-12.74, -3.398, 13.309], [-5.78, -0.606, 13.3], [-13.807, -0.606, 13.309], [-2.789, 1.997, 13.315], [-8.781, -3.352, 13.315], [-8.769, 2.78, 13.492], [-14.76, -2.569, 13.501], [-7.802, 0.084, 13.496], [-13.792, -5.264, 13.504], [-3.904, 3.099, 15.462], [-9.891, -2.248, 15.458], [-2.888, 0.432, 15.464], [-10.915, 0.432, 15.466], [-4.928, 1.184, 15.085], [-12.954, 1.177, 15.1], [-0.858, 1.207, 14.958], [-8.888, 1.206, 14.945], [-1.875, 3.872, 14.96], [-7.865, -1.476, 14.947], [-5.958, 3.849, 15.079], [-11.947, -1.491, 15.094], [-5.876, -0.706, 15.579], [-13.905, -0.706, 15.6], [-6.896, 1.955, 15.578], [-12.876, -3.389, 15.592], [-3.779, 4.684, 16.829], [-4.789, 7.359, 16.844], [-6.439, 5.202, 17.293], [-8.126, 3.024, 16.888], [-7.458, 7.87, 17.294], [-9.152, 5.695, 16.904], [-10.773, 2.011, 16.84], [-12.419, -0.141, 17.326], [-11.804, 4.685, 16.826], [-13.431, 2.526, 17.318], [-15.127, 0.354, 16.923], [-16.139, 3.028, 16.908], [-3.082, 6.478, 19.31], [-4.097, 9.157, 19.307], [-5.814, 6.97, 19.426], [-7.143, 3.399, 19.409], [-4.793, 4.295, 19.422], [-8.161, 6.073, 19.415], [-9.889, 3.882, 19.316], [-11.614, 1.693, 19.441], [-8.868, 1.21, 19.317], [-12.633, 4.366, 19.438], [-15.358, 3.325, 19.472], [-14.338, 0.657, 19.479], [-3.636, 4.738, 21.815], [-4.656, 7.412, 21.815], [-6.482, 5.184, 21.815], [-8.308, 2.956, 21.815], [-7.502, 7.857, 21.815], [-9.328, 5.629, 21.815], [-11.154, 3.401, 21.815], [-12.98, 1.173, 21.815], [-12.174, 6.075, 21.815], [-14.0, 3.847, 21.815], [-15.826, 1.619, 21.815], [-16.846, 4.292, 21.815], [-3.367, 6.372, 24.128], [-4.387, 9.046, 24.128], [-6.213, 6.818, 24.128], [-8.039, 4.589, 24.128], [-5.193, 4.144, 24.128], [-9.059, 7.263, 24.128], [-10.886, 5.035, 24.128], [-12.712, 2.807, 24.128], [-9.865, 2.361, 24.128], [-13.732, 5.481, 24.128], [-15.558, 3.253, 24.128], [-14.538, 0.579, 24.128]]}, "work_of_adhesion_is_capped": "The calculated work to part is larger than the metal's own work of cohesion, so the work of adhesion is the latter. The work to part is the interface's, and a margin of under about 0.1 J/m² doesn't settle which would break first.", "notes_on_the_results": {"warnings": ["The first layer's atoms have moved sideways against one another by 0.7 Å in rms, so that layer has turned or rearranged under the rest of the film, and the results are for that structure. In PET-MAD this placing takes 4.84 J/m² to part, against a median of 4.62 for all 16.", "Relaxed from where they part, the two sides would give 5.90 J/m². The work to part is less, since a side lies lower when it's relaxed as it was first made.", "By PET-MAD's energies of known phases, these two would react, by 0.97 eV an atom. This is their contact before any new phase has grown."]}, "run_times": ["search of a film's placings with PET-MAD (144 atoms): 108 s on 16 vCPUs (Intel Xeon).", "r²SCAN+rVV10 relaxation of a slab, 5 runs (48 to 144 atoms): 51 to 2,006 s each on 16 vCPUs (AMD EPYC, Intel Xeon)."]}